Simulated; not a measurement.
{"formula": "Ca2Rh3Al", "space_group": "R-3m", "property": "Bader charges", "method": {"name": "r²SCAN, with Bader's analysis of the density", "program": "our DFT code", "known_error": "In our tests on over 100 crystals, our DFT code's and VASP's mean charges of an element differed by 0.01 e in the median, and by about 0.3 e at most, in perchlorates, where our DFT code's match a calculation with all the electrons."}, "notes": ["A Bader charge is not an oxidation state: in a salt it's usually smaller, and in an alloy it also counts how the atoms share the space.", "Our own script averages the atoms' charges, and gives any maximum of the density on a bond between two like atoms of a non-metal or metalloid to those atoms.", "Electrons between the atoms, as in an electride, count as an atom's unless the density has a maximum there."], "values": {"mean_charges_e": {"Ca": 1.31, "Rh": -1.38, "Al": 1.51}, "mean_basin_volumes_Å3": {"Ca": 12.8, "Rh": 24.0, "Al": 8.9}}, "structure": {"cell": {"a": 5.555, "c": 11.951}, "sites": [["Ca", "6c", 0, 0, 0.3727], ["Rh", "9d", 0.5, 0, 0.5], ["Al", "3a", 0, 0, 0]], "relaxed_in": "r²SCAN", "starting_structure": "a calculated one from the Alexandria database"}, "ground_state": {"method": "r²SCAN", "program": "our DFT code", "energy_above_hull_meV_per_atom": 3, "magnetic_order": "none"}, "run_times": {"this_property": ["Our DFT code, r²SCAN single point with Bader charges (6 atoms, 10×10×10 k-mesh): 19 s on 4 vCPUs (AMD EPYC)."]}}